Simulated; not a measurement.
{"formula": "SrAgIrF6", "space_group": "P-31c", "property": "pair of antisites", "of": {"defect": "two of Ag, Ir and Sr on each other's sites", "charge": 0}, "method": {"name": "r²SCAN supercell, relaxed in a fixed cell", "program": "dft", "known_error": "It wasn't checked against measurement; in our tests larger cells changed it by up to 0.52 eV, and may change it by more where the two atoms aren't neighbours or leave their sites."}, "notes": ["Only the neutral defect was calculated, though in a crystal with a gap a charged one may cost less.", "The values leave out spin–orbit coupling.", "The remaining notes are on the crystal's structure and ground state.", "r²SCAN puts Cu's and Ag's filled d levels too high, so such a compound's gap is typically 1 to 2 eV too narrow, and can close.", "With spin–orbit coupling a gap in r²SCAN is usually too narrow, so it needn't be nearer the real one than the gap without."], "caution": "The crystal's structure or ground state is in some doubt; see the notes after the results.", "values": {"energy_to_exchange_two_nearby_atoms_eV": null}, "structure": {"cell": {"a": 6.322, "c": 7.324}, "sites": [["Ag", "2b", 0, 0, 0], ["Sr", "2c", "1/3", "2/3", 0.25], ["Ir", "2d", "2/3", "1/3", 0.25], ["F", "12i", 0.0542, 0.3839, 0.6206]], "relaxed_in": "r²SCAN", "starting_structure": "a calculated one from the Alexandria database"}, "ground_state": {"method": "r²SCAN", "program": "dft", "energy_above_hull_meV_per_atom": 76, "magnetic_order": "none"}, "notes_on_the_results": {"notes": ["Its energy isn't settled. Of the 52 atoms over 5.1 Å away, it moves 20 by more than the 0.5 Å that is allowed. The largest such move is F's 1.33 Å, so the supercell may be too small for it, or the crystal unstable. The crystal itself has a lower form, into which the defect lets it relax. With both atoms back on their own sites, the supercell of 108 atoms relaxes to 16 meV per atom under the crystal, or 1.73 eV in all. There F has moved furthest, by 1.34 Å, and to within 0.1 Å the space group is P1. In a supercell of 108 atoms that repeats every 10.9 Å, the calculation gave 0.23 eV for the exchange of Ag–Sr (4.08 Å). The swap is set against the supercell relaxed without it, which lies 1.73 eV under the undistorted crystal. A lone swap's energy in this crystal may be very different, so nothing here counts as a value. A learned potential (PET-OMat) finds the crystal itself ready to distort, as DFT does, so DFT started from the undistorted crystal. Other minima weren't looked for, and one may be lower.", "The remaining notes are on the crystal's structure and ground state.", "The crystal's relaxation moved far from the starting structure."]}, "run_times": {"this_property": ["The learned potential PET-OMat, relaxations of a supercell with an antisite pair (108 atoms, 4 defect positions): 2.5 min on 16 vCPUs (AMD EPYC).", "r²SCAN relaxation in a fixed cell, 5 runs (108 atoms, 9 k-points): from 90 s (12 steps) to 4.2 min (13 steps) on 16 vCPUs, summing to 14 min.", "r²SCAN single point, 10 runs (108 atoms): from 43 s to 3.3 min (both of those: 9 k-points, spin-polarised) on 16 vCPUs, summing to 17 min.", "r²SCAN single point, 2 runs (18 atoms): 19 s (108 k-points) and 35 s (54 k-points) on 4 vCPUs (Intel Xeon).", "Together these used 8.9 vCPU-hours.", "Its runs, timed or not, include those on the perfect crystal."]}}